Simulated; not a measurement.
{"formula": "SrZrO3", "space_group": "Pm-3m", "property": "Seebeck coefficient against doping and temperature", "of": {"carriers": "holes"}, "method": {"name": "Boltzmann equation at a constant relaxation time, on HSE06's bands with spin–orbit coupling, as our own script fitted them to its levels and r²SCAN's", "program": "The DFT code and BoltzTraP2 26.3.1"}, "notes": ["BoltzTraP2 interpolated the bands from 123 k-points that symmetry leaves distinct, and misses further points near the edges by about 1 meV.", "Each mass is that of one parabolic band with as many holes and the same conductivity or Seebeck coefficient.", "While one sign of carrier conducts, the coefficient depends on how the relaxation time changes with energy, and not on its length. The second set of values has scattering in proportion to the density of states, which in doped crystals missed measurements by more, nearly always falling short, and sometimes had the wrong sign.", "Doping only moves the Fermi level in the static crystal's bands, which is crude at 10²¹ per cm³. Phonon drag and polarons are left out, and whether the crystal can be so doped or so heated isn't calculated.", "The remaining notes are on the crystal's structure and ground state.", "The gap in r²SCAN is typically 20 to 30% too narrow, by our tests."], "caution": "Some of these results are doubtful; see the notes after them.", "values": {"net_doping_per_cm3": [1e+18, 1e+19, 1e+20, 1e+21], "seebeck_coefficient_microvolt_per_K": {"300 K": [723, 525, 329, 148], "600 K": [803, 605, 407, 212], "900 K": [845, 647, 449, 252]}, "seebeck_coefficient_with_scattering_by_density_of_states_microvolt_per_K": {"300 K": [652, 454, 265, 120], "600 K": [770, 572, 375, 193], "900 K": [822, 624, 426, 233]}, "conductivity_over_relaxation_time_1e18_per_ohm_m_s": {"300 K": [0.015, 0.15, 1.5, 15], "600 K": [0.015, 0.15, 1.5, 15], "900 K": [0.015, 0.15, 1.5, 15]}, "fermi_level_below_the_valence_band_top_eV": {"300 K": [-0.14, -0.08, -0.02, 0.06], "600 K": [-0.35, -0.23, -0.11, 0.03], "900 K": [-0.57, -0.39, -0.21, -0.02]}, "conductivity_mass_in_electron_masses": {"300 K": [1.9, 1.9, 1.9, 1.9], "600 K": [1.9, 1.9, 1.9, 1.9], "900 K": [1.9, 1.9, 1.9, 1.9]}, "seebeck_mass_in_electron_masses": {"300 K": [5.9, 5.9, 6.0, 6.0], "600 K": [5.5, 5.5, 5.5, 5.3], "900 K": [5.1, 5.1, 5.1, 5.0]}, "highest_power_factor_over_relaxation_time_1e10_W_per_m_K2_s": {"300 K": 33, "600 K": 66, "900 K": 92}, "doping_at_that_power_factor_per_cm3": {"300 K": 1e+21, "600 K": 1e+21, "900 K": 1e+21}, "seebeck_coefficient_at_that_power_factor_microvolt_per_K": {"300 K": 148, "600 K": 212, "900 K": 252}, "gap_of_these_bands_eV": 4.84}, "structure": {"cell": {"a": 4.147}, "sites": [["Sr", "1a", 0, 0, 0], ["Zr", "1b", 0.5, 0.5, 0.5], ["O", "3c", 0, 0.5, 0.5]], "relaxed_in": "r²SCAN", "starting_structure": "a calculated one from the Materials Project"}, "ground_state": {"method": "r²SCAN", "program": "dft", "energy_above_hull_meV_per_atom": 51, "magnetic_order": "none"}, "notes_on_the_results": {"notes": ["The bands are r²SCAN's, corrected by a fit to HSE06's own levels at 58 k-points. Near the edges the fit misses a point that is left out of it by about 2 meV, on average.", "The bands have a gap of 4.84 eV, against a gap of 3.87 eV in r²SCAN with spin–orbit coupling.", "Within 0.3 eV of their top, the valence bands have maxima at R (one valley, shared by 2 bands) and at R (one valley, 0.02 eV lower). Valleys with a barrier of under 15 meV between them count as one.", "The highest power factor is sought among the dopings of 10¹⁷ to 10²¹ per cm³ that give the coefficient the carriers' own sign, and leave the Fermi level within 0.5 eV of the gap. At 300, 600 and 900 K it is still rising at one of those limits.", "The remaining notes are on the crystal's structure and ground state.", "The crystal lies 51 meV per atom above another structure of this formula, a measured one (COD 1528398) in space group Pnma."], "on_the_method": {"known_error": "In our only tests with gaps over 1 eV in r²SCAN, on three oxides and TiCoSb, whose gaps reach 2.2 eV, it fell short of all 14 measured coefficients, typically by a third."}}, "run_times": {"this_property": ["r²SCAN+SOC single point with band energies, 3 runs (5 atoms, 128 k-points): from 8 s (bands at 18 k-points) to 13 s (bands at 35 k-points) on 4 vCPUs (AMD EPYC), summing to 31 s.", "r²SCAN+SOC single point with band energies (5 atoms, 128 k-points, bands at 136 k-points): 11 s on 16 vCPUs (AMD EPYC).", "Gaussian-process model of a hybrid's correction to the bands, 3 runs: 1 to 2 s each on 4 vCPUs (Intel Xeon), summing to 4 s.", "HSE06+SOC single point with band energies, 2 runs (5 atoms, 5×5×5 k-mesh, light settings): 31 s (bands at 28 k-points) and 48 s (bands at 20 k-points) on 16 vCPUs (AMD EPYC).", "BoltzTraP2, band interpolation and Boltzmann transport (5 atoms, 9 bands, 123 irreducible k-points): 10 s on 4 vCPUs (Intel Xeon).", "BoltzTraP2, band interpolation and search for valleys (5 atoms, 9 bands, 123 irreducible k-points): 5 s on 4 vCPUs (Intel Xeon).", "Together these used 27 vCPU-minutes."]}}